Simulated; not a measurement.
{"formula": "LiNpSb2O8", "space_group": "Cmmm", "property": "orbital make-up of the electronic states", "method": {"name": "r²SCAN+U (U = 1 eV on Np), with Löwdin's projections of the states", "program": "dft", "known_error": "We haven't tested it with a U on an f shell, and without a U another choice of orbitals often changes a share by 10 to 60% of itself, and typically moves a centre by 0.1 eV, or by 0.3 for an early metal's d and 0.7 for a metal's p."}, "notes": ["The DFT code projects the states on free atoms' orbitals, made orthogonal by Löwdin's method, and our own script averages over energy, so counts and shares are approximate.", "A shell's centre is the mean energy of the middle 80% of its filled states, over all its element's atoms, and its marks are the means around their 10% and 90% points. Its count includes its share of the bonds, so a formally empty shell has one too.", "What a shell has below the lowest energy that is counted, as in the 2s bands of N, O and F, is left out, so its count can be short.", "Energies are from the valence-band top, and states are counted down to −12 eV, or −17 for Sb 5s. A shell may have gaps between its marks, so its centre is a mean and needn't be a level. Weight in a distant band can pull a mark far out, and the centre too.", "The U lowers the filled states of the shell that it acts on and raises the empty ones, so these figures depend on its size.", "In reality the 5f states of Np are much changed by spin–orbit coupling and by correlation, which are left out, so their figures are only a rough guide.", "The shares of the highest filled and the lowest empty state are means over any states that are degenerate with them. Those within 0.3 eV can differ, since a flatter band nearby can outweigh that state.", "The rest of the states lies in shells that aren't named, such as most elements' outer s, or in no orbital, as between the atoms. Most metals' empty p shells aren't projected on, so their neighbours' counts and shares take in part of that weight.", "The d shell of Np is wide enough to take in part of the neighbours' states, so its weight in the filled states can be too high.", "These states are calculated without spin–orbit coupling, which would split Sb 5p.", "The remaining notes are on the crystal's structure and ground state.", "The ground state's moments on neptunium are the spins alone, without the orbital moments that spin–orbit coupling brings. The real moments on neptunium, and their order, may be quite different, or they may vanish.", "r²SCAN+U can choose the wrong magnetic order, or give one to a crystal that really has none."], "caution": "The crystal's structure or ground state is in some doubt; see the notes after the results.", "structure": {"cell": {"a": 6.787, "b": 7.252, "c": 6.127}, "sites": [["Li", "2a", 0, 0, 0], ["Np", "2d", 0, 0, 0.5], ["Sb", "4l", 0, 0.5, 0.2425], ["O", "4i", 0, 0.3191, 0], ["O", "4j", 0, 0.3221, 0.5], ["O", "8o", 0.2078, 0, 0.2552]], "relaxed_in": "r²SCAN+U (U = 1 eV on Np)", "starting_structure": "a calculated one from the Alexandria database"}, "values": {"filled_shells": {"Np 6d": {"electrons_per_atom": 1.5, "centre_eV": -3.84, "lower_mark_eV": -6.3, "upper_mark_eV": -2.2}, "Np 5f": {"electrons_per_atom": 3.6, "centre_eV": -1.26, "lower_mark_eV": -3.5, "upper_mark_eV": -0.1}, "Sb 5s": {"electrons_per_atom": 0.7, "centre_eV": -8.49, "lower_mark_eV": -11.0, "upper_mark_eV": -7.1}, "Sb 5p": {"electrons_per_atom": 1.1, "centre_eV": -5.14, "lower_mark_eV": -6.1, "upper_mark_eV": -3.3}, "O 2p": {"electrons_per_atom": 4.9, "centre_eV": -2.93, "lower_mark_eV": -6.0, "upper_mark_eV": -1.2}}, "shares_within_0.3_eV_of_the_valence_band_top_percent": {"Np 5f": 82, "O 2p": 14, "Sb 5s": 1, "Sb 5p": 1, "the rest": 2}, "shares_within_0.3_eV_of_the_conduction_band_bottom_percent": {"Np 5f": 68, "O 2p": 12, "Sb 5s": 11, "Np 6d": 1, "the rest": 7}, "shares_of_the_highest_filled_state_percent": {"Np 5f": 78, "O 2p": 18, "Sb 5s": 1, "the rest": 2}, "shares_of_the_lowest_empty_state_percent": {"Np 5f": 54, "Sb 5s": 18, "O 2p": 13, "Np 6d": 1, "the rest": 14}}, "ground_state": {"method": "r²SCAN+U", "program": "dft", "energy_above_hull_meV_per_atom": 50, "magnetic_order": "antiferromagnetic"}, "notes_on_the_results": {"notes": ["The remaining notes are on the crystal's structure and ground state.", "The electrons with a U may settle in several states, and this is the lowest that a search found in this cell."]}, "run_times": {"this_property": ["r²SCAN+U single point with density of states (24 atoms, 5×5×5 k-mesh, 10×10×10 k-mesh for the density of states, spin-polarised): 33 s on 16 vCPUs (AMD EPYC)."]}}